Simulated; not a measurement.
{"formula": "Ca2InGaF8", "space_group": "P2/m", "property": "electric field gradients and quadrupole couplings", "method": {"name": "r²SCAN", "program": "dft", "known_error": "In our tests on 74 crystals, 83 quadrupole couplings of various elements lay typically 10% from the measured ones, and within 25% four times in five, though small ones can be far off."}, "notes": ["The gradients are for atoms at rest. Vzz is the tensor's principal value of largest size. A coupling is the size of eQVzz/h, for the isotope's tabulated quadrupole moment Q (Stone, IAEA, INDC(NDS)-0833, 2021). A site's number counts its element's sites in the structure's order.", "Spin–orbit coupling is left out, which can move the gradients at and beside In. In our tests it moved some heavy elements' by next to nothing, and Bi's in Bi₂Se₃ by over half.", "The remaining notes are on the crystal's structure and ground state.", "The gap of a halide in r²SCAN is typically 25 to 35% too narrow, by our tests."], "caution": "Some of these results are doubtful; see the notes after them.", "structure": {"cell": {"a": 4.979, "b": 7.312, "c": 5.076, "beta": 90.31}, "sites": [["Ca", "2i", 0, 0.2562, 0], ["In", "1g", 0.5, 0, 0.5], ["Ga", "1h", 0.5, 0.5, 0.5], ["F", "2m", 0.2212, 0, 0.889], ["F", "2n", 0.237, 0.5, 0.7874], ["F", "4o", 0.2972, 0.3188, 0.3261]], "relaxed_in": "r²SCAN", "starting_structure": "a calculated one from the Alexandria database"}, "values": {"sites": {"Ca": {"Vzz_1e21_V_per_m2": 3.12, "asymmetry": 0.41, "isotope": "43Ca", "quadrupole_coupling_size_MHz": 3.08, "highest_NQR_line_MHz": 0.649}, "In": {"Vzz_1e21_V_per_m2": -8.58, "asymmetry": 0.63, "isotope": "115In", "quadrupole_coupling_size_MHz": 160, "highest_NQR_line_MHz": 25.8}, "Ga": {"Vzz_1e21_V_per_m2": 3.92, "asymmetry": 0.16, "Vzz_axis": "towards a neighbouring F", "isotope": "69Ga", "quadrupole_coupling_size_MHz": 16.2, "highest_NQR_line_MHz": 8.15}, "F1": {"Vzz_1e21_V_per_m2": -2.28, "asymmetry": 0.88}, "F2": {"Vzz_1e21_V_per_m2": 8.75, "asymmetry": 0.54}, "F3": {"Vzz_1e21_V_per_m2": 9.49, "asymmetry": 0.14}}}, "ground_state": {"method": "r²SCAN", "program": "dft", "energy_above_hull_meV_per_atom": 103, "magnetic_order": "none"}, "notes_on_the_results": {"notes": ["By Löwdin's projections, Ga's p orbital along the axis of Vzz holds 0.36 electrons, and the two across it 0.37 each on average. These counts move charge from anions to cations, so they compare only between sites with like neighbours, and to about 0.03 electron. In our tests an imbalance of under 0.2 electron followed the gradient poorly.", "Where the asymmetry is near 1, Vzz's sign and axis say little."]}, "run_times": {"this_property": ["r²SCAN single point with electric field gradients (12 atoms, 216 k-points): 20 s on 4 vCPUs (AMD EPYC).", "r²SCAN single point (12 atoms, 216 k-points): 21 s on 4 vCPUs (AMD EPYC).", "Together these used 2.7 vCPU-minutes."]}}